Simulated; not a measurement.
{"formula": "KHF2", "space_group": "I4/mcm", "property": "point defect", "of": {"defect": "interstitial Li"}, "method": {"name": "HSE06 supercell at one k-point, with the atoms held where r²SCAN left them after a search in PBEsol, and corrected for its size", "program": "VASP 6.6.1, with our DFT code for the band gap and the permittivities, and pydefect 0.10.1 for the correction"}, "notes": ["Charges from +1 to −1 were calculated, in a supercell of 64 atoms whose images lie 10.4 Å apart. There, at one mean-value k-point, away from Γ, VASP relaxed six defect structures with PBEsol, and then, with r²SCAN, the best at each charge that the defect held. A relaxation stops, often at its first step in the second functional, once it is predicted to gain under 4 meV more in the first or 8 meV in the second, and that gain is counted. One that runs out of steps may have up to 50 meV left. The size correction (after Kumagai and Oba) uses a static permittivity of 4.5 to 6.9 by axis.", "Only its likeliest places were calculated, so a lower one may have been missed. Only the nearest neighbours are listed, so longer bonds may be left out.", "The remaining notes are on the crystal's structure and ground state.", "The gap of a halide in r²SCAN is typically 25 to 35% too narrow, by our tests."], "caution": "Some of these results are doubtful; see the notes after them.", "values": {"host_band_gap_eV": 9.4, "stable_charges": [1, 0], "transition_levels": [{"charges": "+1/0", "above_valence_band_eV": 9.18, "below_conduction_band_eV": 0.22, "kind": "shallow donor"}]}, "structure": {"cell": {"a": 5.615, "c": 6.731}, "sites": [["K", "4a", 0, 0, 0.25], ["H", "4d", 0, 0.5, 0], ["F", "8h", 0.1434, 0.6434, 0]], "relaxed_in": "r²SCAN", "starting_structure": "a measured one from the Crystallography Open Database"}, "ground_state": {"method": "r²SCAN", "program": "our DFT code", "energy_above_hull_meV_per_atom": 0, "magnetic_order": "none"}, "notes_on_the_results": {"notes": ["VASP then ran HSE06 on two of the defect's structures and on the perfect cell, with the atoms held. Those are the states that were stable in r²SCAN or might become so, and the hybrid hasn't tested any other charge. The valence-band top is the perfect cell's highest level, moved by r²SCAN's step from its k-point to the true top, and the gap of 9.4 eV is HSE06's by our DFT code.", "As the Fermi level rises through the gap, the defect's charge goes from +1 to 0. (+1/0) is shallow: no deeper state of its electron was found, and a hydrogen-like model with a calculated band mass of 0.57 free-electron masses binds it by roughly 0.22 eV. No negative state was found to be stable in the gap.", "Counting from the valence-band top, the study from r²SCAN's energies, in the same gap, has (+1/0) shallow, about 0.22 eV from the conduction-band bottom by a hydrogen-like model.", "At a charge of +1, it has 1 H at 1.77 Å and 4 F at 1.77 to 1.90 Å.", "In HSE06 some of the charge is in a band at a charge of 0, so that state is left out.", "These further numbers aren't settled. A state at a charge of 0 isn't counted, since some of the charge is in a band. If it is counted, then by HSE06's own states, at +1 and 0, (+1/0) lies 0.02 eV below the conduction-band bottom. The energy of so spread an electron depends on the cell. At its one k-point, the perfect crystal's lowest empty level lies 0.45 eV above the conduction-band bottom, and the electron gains up to 0.15 eV by exchange with itself.", "A shallow level's depth isn't the hybrid's own, since the model takes its mass and permittivity from the study in r²SCAN. HSE06 often makes so wide a gap too narrow, by a few tenths of an eV or, in the widest, by over 2 eV, so levels may lie further from one edge or both than is given, and one just inside the true gap may be missed."], "on_the_method": {"known_error": "This sort of defect wasn't checked systematically, but donors' levels deeper than 0.1 eV were 0.3 eV from measured ones on average, and anion vacancies' 0.5 eV."}}, "run_times": {"this_property": ["Our DFT code, r²SCAN single point (8 atoms, 5×5×5 k-mesh): 5 s on 4 vCPUs (AMD EPYC).", "Our DFT code, HSE06 single point with band energies, 2 runs (8 atoms, 75 k-points): 11 s (bands at 1 k-point) and 13 s (bands at 2 k-points) on 16 vCPUs (AMD EPYC).", "Our DFT code, r²SCAN single point with band energies (8 atoms, 6×6×6 k-mesh, bands at 4 k-points): 6 s on 4 vCPUs (AMD EPYC).", "Our DFT code, r²SCAN DFPT Γ-point phonons, permittivity and Born charges with their ground state (8 atoms, 5×5×5 k-mesh, further k-points of its own for the field's response): 14 s on 16 vCPUs (AMD EPYC).", "pydefect, finite-size charge corrections, 7 runs: 2 to 3 s each on 4 vCPUs (AMD EPYC), summing to 18 s.", "Its runs, timed or not, include those on the perfect crystal, and the semilocal search for the defect's structures."]}}